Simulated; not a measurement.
{"formula": "RbLiCrO4", "space_group": "P6_3", "property": "dielectric response", "method": {"name": "r²SCAN perturbation theory, at 0 K", "program": "dft", "known_error": "In our tests against measurements, in r²SCAN, electronic permittivities under 5, in transition metals' compounds, were typically 10% off (4 crystals), and static ones under 20 were 4% off (85, mostly measured at room temperature)."}, "notes": ["The indices and the reflectance, at normal incidence, hold well below the gap and above the vibrations, and the polarisability is by Clausius and Mossotti's relation. A single permittivity is a mean over directions, and the single index and the reflectance follow from the mean electronic permittivity. The principal indices are listed lowest first, and the birefringence is their spread.", "Tensors have x along a and y in the plane of a and b, and a Born tensor is that of the atom at its site's listed position, with a row for each direction of the field. An element's sites are numbered in the structure's order.", "The listed frequencies are harmonic, at Γ and transverse, with each degenerate set given once. Stability away from Γ wasn't calculated.", "The static permittivity is for a cell that keeps its shape, so it leaves out any part from a piezoelectric strain.", "The remaining notes are on the crystal's structure and ground state.", "In a chromate or an alkali metal's vanadate, the gap in r²SCAN can be too wide, as four were by 15 to 23% in our tests."], "values": {"static_permittivity": 5.73, "electronic_permittivity": 2.69, "ionic_permittivity": 3.04, "refractive_index": 1.64, "principal_refractive_indices": [1.638, 1.638, 1.645], "birefringence": 0.007, "reflectance_below_the_gap": 0.059, "electronic_polarisability_Å3_per_formula_unit": 9.86, "static_permittivity_tensor": [[5.72, 0, 0], [0, 5.72, 0], [0, 0, 5.73]], "electronic_permittivity_tensor": [[2.68, 0, 0], [0, 2.68, 0], [0, 0, 2.71]], "born_charges_e": [{"site": "Rb", "mean": 1.26, "tensor": [[1.23, 0.11, 0], [-0.11, 1.23, 0], [0, 0, 1.33]]}, {"site": "Li", "mean": 1.28, "tensor": [[1.26, -0.3, 0], [0.3, 1.26, 0], [0, 0, 1.34]]}, {"site": "Cr", "mean": 2.94, "tensor": [[2.97, 0.03, 0], [-0.03, 2.97, 0], [0, 0, 2.87]]}, {"site": "O1", "mean": -1.39, "tensor": [[-0.67, 0.03, 0], [-0.03, -0.67, 0], [0, 0, -2.84]]}, {"site": "O2", "mean": -1.36, "tensor": [[-1.25, -0.8, -0.38], [-0.9, -1.95, -0.55], [-0.44, -0.54, -0.9]]}], "infrared_active_frequencies_cm-1": [73, 98, 98, 210, 352, 391, 392, 416, 464, 915, 918, 929], "permittivity_that_each_adds": [0.22, 0.57, 1.05, 0.01, 0.14, 0.19, 0.09, 0.1, 0.26, 0.1, 0.27, 0.04], "other_optical_frequencies_cm-1": [58, 72, 94, 124, 147, 208, 339, 368, 393, 463, 464, 919, 926, 991], "highest_polar_longitudinal_frequency_cm-1": 993}, "structure": {"cell": {"a": 5.363, "c": 9.194}, "sites": [["Rb", "2a", 0, 0, 0], ["Li", "2b", "1/3", "2/3", 0.1846], ["Cr", "2b", "1/3", "2/3", 0.7965], ["O", "2b", "1/3", "2/3", 0.9751], ["O", "6c", 0.0371, 0.384, 0.7396]], "relaxed_in": "r²SCAN", "starting_structure": "a calculated one from the Materials Project"}, "ground_state": {"method": "r²SCAN", "program": "dft", "energy_above_hull_meV_per_atom": 0, "magnetic_order": "none"}, "notes_on_the_results": {"notes": ["Of the 3.04 that the ions add to the mean permittivity, 1.05 comes from the vibration at 98 cm⁻¹ (kinetic energy 47% Rb, 38% O and 14% Cr), 0.57 from that at 98 cm⁻¹ (58% Rb, 23% O and 17% Cr) and 0.27 from that at 918 cm⁻¹ (66% O and 34% Cr). The lowest vibration that adds 0.1 or more is at 73 cm⁻¹ (84% O and 12% Rb), and adds 0.22. The polar vibrations' mean frequency, weighted by what each adds and taken over inverse squares, is 119 cm⁻¹.", "The lowest optical vibration's kinetic energy is 57% O, 24% Cr and 16% Rb, and the highest one's 70% O and 30% Cr."]}, "run_times": {"this_property": ["r²SCAN DFPT Γ-point phonons, permittivity and Born charges with their ground state (14 atoms, 75 k-points, further k-points of its own for the field's response): 16 s on 16 vCPUs (AMD EPYC)."]}}